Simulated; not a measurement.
{"formula": "KHSeO3", "space_group": "P-1", "property": "infrared spectrum", "method": {"name": "r²SCAN, from the harmonic vibrations at Γ and the Born charges", "program": "dft", "known_error": "In our tests of r²SCAN on 200 measured infrared and Raman lines of 41 crystals, half of the frequencies were within 1.6% and nine in ten within 7%, soft ones worst, but no intensity was compared with a measurement."}, "notes": ["By symmetry, the optical modes are 18Ag, seen in Raman spectra alone; and 15Au, seen in infrared spectra alone.", "Only a few kinds of bond are examined in naming a mode's motion, so it may also stretch others.", "The lines are at their harmonic, transverse frequencies. Stability away from Γ wasn't calculated. Intensities are areas, averaged over directions and for a mole of the formula as it's written. A relative one has the largest as 100, and is null where symmetry forbids the line. Only the main shares of the kinetic energy are given.", "Harmonic stretches of bonds to H lie several per cent above the real ones.", "The remaining notes are on the crystal's structure and ground state.", "The gap in r²SCAN is typically 20 to 30% too narrow, by our tests."], "values": {"infrared_active_lines": 15, "strongest_line_cm-1": 3119, "its_intensity_km_per_mol": 2074, "total_intensity_km_per_mol": 3874, "highest_polar_longitudinal_frequency_cm-1": 3192, "lines": [{"frequency_cm-1": 85, "symmetry": "Ag", "relative_intensity": null, "raman_active": true, "kinetic_energy": "Se 69%, O 24%", "motion": "shifts HSeO₃ groups"}, {"frequency_cm-1": 92, "symmetry": "Ag", "relative_intensity": null, "raman_active": true, "kinetic_energy": "Se 44%, K 33%, O 23%", "motion": "shifts HSeO₃ groups"}, {"frequency_cm-1": 102, "symmetry": "Ag", "relative_intensity": null, "raman_active": true, "kinetic_energy": "K 44%, Se 32%, O 23%"}, {"frequency_cm-1": 105, "symmetry": "Au", "relative_intensity": 1, "raman_active": false, "kinetic_energy": "K 48%, O 43%"}, {"frequency_cm-1": 114, "symmetry": "Au", "relative_intensity": 1, "raman_active": false, "kinetic_energy": "K 64%, O 20%, Se 16%"}, {"frequency_cm-1": 115, "symmetry": "Ag", "relative_intensity": null, "raman_active": true, "kinetic_energy": "O 40%, K 35%, Se 24%"}, {"frequency_cm-1": 121, "symmetry": "Ag", "relative_intensity": null, "raman_active": true, "kinetic_energy": "K 69%, Se 19%"}, {"frequency_cm-1": 129, "symmetry": "Au", "relative_intensity": 3, "raman_active": false, "kinetic_energy": "K 72%, Se 15%"}, {"frequency_cm-1": 138, "symmetry": "Ag", "relative_intensity": null, "raman_active": true, "kinetic_energy": "K 62%, O 22%, Se 16%"}, {"frequency_cm-1": 143, "symmetry": "Au", "relative_intensity": 1, "raman_active": false, "kinetic_energy": "O 59%, K 33%", "motion": "turns HSeO₃ groups"}, {"frequency_cm-1": 146, "symmetry": "Ag", "relative_intensity": null, "raman_active": true, "kinetic_energy": "O 68%, K 29%", "motion": "turns HSeO₃ groups"}, {"frequency_cm-1": 152, "symmetry": "Au", "relative_intensity": 2, "raman_active": false, "kinetic_energy": "O 78%", "motion": "turns HSeO₃ groups"}, {"frequency_cm-1": 156, "symmetry": "Ag", "relative_intensity": null, "raman_active": true, "kinetic_energy": "O 77%, K 20%", "motion": "turns HSeO₃ groups"}, {"frequency_cm-1": 191, "symmetry": "Ag", "relative_intensity": null, "raman_active": true, "kinetic_energy": "O 91%", "motion": "turns HSeO₃ groups"}, {"frequency_cm-1": 216, "symmetry": "Au", "relative_intensity": 8, "raman_active": false, "kinetic_energy": "O 86%", "motion": "turns HSeO₃ groups"}, {"frequency_cm-1": 311, "symmetry": "Au", "relative_intensity": 1, "raman_active": false, "kinetic_energy": "O 91%", "motion": "bends HSeO₃ groups"}, {"frequency_cm-1": 317, "symmetry": "Ag", "relative_intensity": null, "raman_active": true, "kinetic_energy": "O 88%", "motion": "bends HSeO₃ groups"}, {"frequency_cm-1": 351, "symmetry": "Ag", "relative_intensity": null, "raman_active": true, "kinetic_energy": "O 90%", "motion": "bends HSeO₃ groups"}, {"frequency_cm-1": 363, "symmetry": "Au", "relative_intensity": 2, "raman_active": false, "kinetic_energy": "O 88%", "motion": "bends HSeO₃ groups"}, {"frequency_cm-1": 391, "symmetry": "Au", "relative_intensity": 8, "raman_active": false, "kinetic_energy": "O 75%, Se 22%", "motion": "bends HSeO₃ groups"}, {"frequency_cm-1": 409, "symmetry": "Ag", "relative_intensity": null, "raman_active": true, "kinetic_energy": "O 77%, Se 18%", "motion": "bends HSeO₃ groups"}, {"frequency_cm-1": 590, "symmetry": "Au", "relative_intensity": 13, "raman_active": false, "kinetic_energy": "O 80%, Se 18%", "motion": "stretches Se–O"}, {"frequency_cm-1": 607, "symmetry": "Ag", "relative_intensity": null, "raman_active": true, "kinetic_energy": "O 80%, Se 18%", "motion": "stretches Se–O"}, {"frequency_cm-1": 741, "symmetry": "Au", "relative_intensity": 6, "raman_active": false, "kinetic_energy": "H 93%", "motion": "bends HSeO₃ groups"}, {"frequency_cm-1": 770, "symmetry": "Ag", "relative_intensity": null, "raman_active": true, "kinetic_energy": "O 82%, Se 17%", "motion": "stretches Se–O"}, {"frequency_cm-1": 772, "symmetry": "Au", "relative_intensity": 25, "raman_active": false, "kinetic_energy": "O 81%, Se 17%", "motion": "stretches Se–O"}, {"frequency_cm-1": 830, "symmetry": "Ag", "relative_intensity": null, "raman_active": true, "kinetic_energy": "H 93%", "motion": "bends HSeO₃ groups"}, {"frequency_cm-1": 845, "symmetry": "Ag", "relative_intensity": null, "raman_active": true, "kinetic_energy": "O 85%", "motion": "stretches Se–O"}, {"frequency_cm-1": 848, "symmetry": "Au", "relative_intensity": 11, "raman_active": false, "kinetic_energy": "O 86%", "motion": "stretches Se–O"}, {"frequency_cm-1": 1208, "symmetry": "Au", "relative_intensity": 4, "raman_active": false, "kinetic_energy": "H 94%", "motion": "bends HSeO₃ groups"}, {"frequency_cm-1": 1210, "symmetry": "Ag", "relative_intensity": null, "raman_active": true, "kinetic_energy": "H 95%", "motion": "bends HSeO₃ groups"}, {"frequency_cm-1": 3072, "symmetry": "Ag", "relative_intensity": null, "raman_active": true, "kinetic_energy": "H 94%", "motion": "stretches O–H"}, {"frequency_cm-1": 3119, "symmetry": "Au", "relative_intensity": 100, "raman_active": false, "kinetic_energy": "H 94%", "motion": "stretches O–H"}]}, "structure": {"cell": {"a": 5.001, "b": 5.723, "c": 6.697, "alpha": 109.57, "beta": 107.19, "gamma": 91.27}, "sites": [["K", "2i", 0.1401, 0.3606, 0.2755], ["H", "2i", 0.2391, 0.8992, 0.4524], ["Se", "2i", 0.4439, 0.1764, 0.8251], ["O", "2i", 0.2226, 0.8471, 0.1795], ["O", "2i", 0.2625, 0.8876, 0.602], ["O", "2i", 0.3449, 0.3955, 0.7177]], "relaxed_in": "r²SCAN", "starting_structure": "a calculated one from the Materials Project"}, "ground_state": {"method": "r²SCAN", "program": "dft", "energy_above_hull_meV_per_atom": 0, "magnetic_order": "none"}, "notes_on_the_results": {"notes": ["The Born charges, as means over directions and each element's atoms, are 1.25 for K, 0.63 for H, 2.34 for Se and −1.41 for O. A line's dipole needn't follow from the mean Born charges, since their principal values run from 0.08 to 1.45 for H, from 1.51 to 2.91 for Se and from −2.30 to −0.76 for O."]}, "run_times": {"this_property": ["r²SCAN DFPT Γ-point phonons, permittivity and Born charges with their ground state (12 atoms, 60 k-points, further k-points of its own for the field's response): 22 s on 16 vCPUs (AMD EPYC)."]}}